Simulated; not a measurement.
{"formula": "CrIr5P", "space_group": "P4/mmm", "property": "Bader charges", "method": {"name": "r²SCAN, with Bader's analysis of the density", "program": "our DFT code", "known_error": "In our tests on over 100 crystals, our DFT code's and VASP's mean charges of an element differed by 0.01 e in the median, and by about 0.3 e at most, in perchlorates, where our DFT code's match a calculation with all the electrons."}, "notes": ["Sites are numbered by element in the order of the structure's list, and are given only where an element's atoms differ by 0.05 e or more.", "A Bader charge is not an oxidation state: in a salt it's usually smaller, and in an alloy it also counts how the atoms share the space.", "Our own script averages the atoms' charges, and gives any maximum of the density on a bond between two like atoms of a non-metal or metalloid to those atoms.", "Electrons between the atoms, as in an electride, count as an atom's unless the density has a maximum there.", "The values leave out spin–orbit coupling.", "The remaining notes are on the crystal's structure and ground state.", "r²SCAN puts the magnetic metals Cr, Fe and Co too low in energy beside many of their compounds, so one that has been made can seem unstable, most of all where that element is among its competing phases.", "r²SCAN can give a metal moments that are too large, or that the real one lacks, and can choose the wrong order."], "values": {"mean_charges_e": {"Cr": 1.2, "Ir": -0.27, "P": 0.13}, "charges_of_unlike_sites_e": {"Ir1": -0.31, "Ir2": -0.26}, "mean_basin_volumes_Å3": {"Cr": 8.8, "Ir": 15.8, "P": 10.4}}, "structure": {"cell": {"a": 3.87, "c": 6.56}, "sites": [["Cr", "1a", 0, 0, 0], ["Ir", "1c", 0.5, 0.5, 0], ["Ir", "4i", 0, 0.5, 0.2844], ["P", "1d", 0.5, 0.5, 0.5]], "relaxed_in": "r²SCAN", "starting_structure": "a calculated one from the Alexandria database"}, "ground_state": {"method": "r²SCAN", "program": "our DFT code", "energy_above_hull_meV_per_atom": 83, "magnetic_order": "ferromagnetic"}, "run_times": {"this_property": ["Our DFT code, r²SCAN single point with Bader charges (7 atoms, 968 k-points, spin-polarised): 62 s on 4 vCPUs (Intel Xeon)."]}}